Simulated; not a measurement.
{"material": "amorphous Al₄₁Si₃₂Ba₂₇ oxynitride with 19% N", "family": "silicate glasses and oxynitrides", "design": {"base": "Al", "second": "Ba", "second_percent": 27, "third": "Si", "third_percent": 32, "fourth": null, "fourth_percent": 0, "nitrogen": 19}, "nominal_atomic_percent": {"Al": 17.14, "Ba": 11.28, "N": 11.06, "O": 47.15, "Si": 13.37}, "method": "One cell of this glass, which learned potentials quenched from the melt and DFT then relaxed. One cell's values scatter about the glass's. Springs kept the hot anions from pairing. So fast a quench leaves more disorder than a real glass has, and the composition may really crystallise or unmix. VASP then calculated the cells in r²SCAN+rVV10 at one k-point, without spin. A learned potential proposes how the ions follow a strain or a field, and directions in which it slides are pinned. That can leave one cell's modulus a fifth too high. The moduli are Voigt's averages, an upper bound. Neighbours are counted within 1.32 times the cation's usual distance to its three nearest anions, and their means are over the cations. The mean bond length averages each kind of bond's median. The formation energy is from the elements' crystals and molecules, with no correction. The electrons' responses are plain r²SCAN's. The spectrum is of independent electrons on a finer mesh, with the empty bands raised by HSE06's shift. Tauc's line is fitted where α is 30,000 to 200,000 per cm, and no gap is given where it ends well below the cells' lowest transitions. The index is at 633 nm, from ε∞ in a finite field, with that spectrum's dispersion.", "check_against_measurements": {"summary": "Against measurements on dense films and bulk glasses of oxides and oxynitrides, this method's mean error, and its root-mean-square error in a change, were: density 1% low and 5% (45 cases); Young's modulus 18% low and 21% (29 cases); index 1% high and 3% (34 cases); dielectric constant κ 3% low and 37% (76 cases); Tauc gap 13% low and 23% (31 cases, and 1 with no value). Over amorphous materials of all sorts, they were 1% high and 2% for 50 bond lengths, and 1% high and 13% for 53 coordination numbers. No formation energy or thermal conductivity was compared.", "properties": {"density": {"bar": "met", "least_change_taken_as_resolved": "12%"}, "Young's modulus": {"bar": "missed, with an error in a change of 21% (23% among films), against a bar of 11% and 64% for predicting no change", "least_change_taken_as_resolved": "26%"}, "refractive index": {"bar": "missed, with an error in a change of 4.1% among films, against a bar of 3.5% and 19% for predicting no change", "least_change_taken_as_resolved": "7%"}, "dielectric constant κ": {"bar": "missed, with an error in a change of 37% (45% among films), against a bar of 15% and 90% for predicting no change", "least_change_taken_as_resolved": "57%"}, "Tauc gap": {"bar": "missed, with an error in a change of 23%, against a bar of 9% and 39% for predicting no change", "least_change_taken_as_resolved": "26%"}, "mean bond length": {"bar": "missed, with an error in a change of 2.7% among films, against a bar of 2% and 22% for predicting no change", "least_change_taken_as_resolved": "4%"}, "mean coordination number": {"bar": "missed, with an error in a change of 13% (15% among films), against a bar of 10% and 69% for predicting no change", "least_change_taken_as_resolved": "17%"}}}, "atoms_in_the_cell": {"Al": 17, "Ba": 11, "N": 11, "O": 46, "Si": 13}, "density_g_per_cm3": 3.779, "youngs_modulus_gpa": 88.712, "mean_coordination": 5.024, "mean_bond_length_angstrom": 2.181, "formation_energy_ev_per_atom": -2.817, "static_dielectric_constant": 11.06, "refractive_index": 1.732, "tauc_gap_ev": 4.842, "bulk_modulus_gpa": 60.11, "shear_modulus_gpa": 35.371, "electronic_dielectric_constant": 2.936, "hse06_gap_between_levels_at_gamma_ev": 4.261, "failures": [], "structure_from_the_learned_potential": {"cubic_cell_side_angstrom": 11.268, "positions_angstrom": {"Al": [[6.829, 5.154, 9.047], [8.018, 9.608, 3.865], [5.756, 10.295, 5.59], [4.296, 8.533, 3.449], [1.218, 3.974, 2.789], [10.137, 11.181, 1.69], [7.295, 3.674, 6.344], [7.355, 3.794, 3.39], [8.073, 5.646, 0.974], [11.176, 1.574, 3.738], [3.037, 8.283, 6.363], [5.963, 8.424, 0.718], [7.168, 9.319, 8.231], [5.038, 1.864, 6.783], [4.744, 7.729, 9.166], [8.821, 7.057, 9.694], [9.945, 8.068, 1.249]], "Ba": [[3.546, 10.896, 8.726], [9.963, 5.713, 4.361], [0.016, 8.4, 7.969], [6.349, 6.871, 6.283], [2.533, 0.11, 4.74], [5.565, 0.629, 1.713], [4.216, 5.52, 1.193], [2.486, 9.367, 0.523], [1.149, 3.294, 7.03], [7.894, 1.8, 9.855], [8.942, 0.822, 6.282]], "N": [[1.429, 2.09, 2.895], [7.952, 4.892, 7.543], [6.695, 6.85, 1.427], [1.624, 6.107, 3.074], [9.452, 9.579, 2.503], [9.354, 8.388, 10.802], [3.776, 3.857, 10.524], [0.581, 0.085, 0.98], [9.53, 11.128, 11.218], [8.128, 3.817, 1.709], [9.98, 3.339, 8.676]], "O": [[2.755, 6.683, 5.615], [4.144, 2.272, 8.242], [7.864, 5.717, 10.434], [1.839, 9.522, 6.44], [5.696, 3.135, 3.349], [10.702, 3.894, 2.682], [7.068, 9.755, 0.219], [0.734, 10.097, 9.813], [8.022, 7.809, 8.33], [5.575, 6.293, 8.696], [3.775, 4.754, 3.997], [0.474, 8.11, 1.544], [6.772, 2.09, 6.965], [1.95, 4.219, 1.184], [1.412, 4.317, 4.716], [5.553, 9.263, 8.838], [3.1, 0.137, 2.077], [4.59, 7.877, 10.934], [0.072, 10.995, 3.689], [10.185, 2.91, 0.176], [5.25, 1.39, 10.44], [0.131, 8.263, 4.099], [9.465, 6.459, 1.679], [7.035, 9.671, 6.544], [5.09, 6.994, 3.59], [8.19, 3.266, 4.857], [5.721, 4.314, 5.77], [8.182, 10.432, 9.132], [7.25, 5.52, 3.776], [3.379, 8.004, 8.069], [10.101, 6.146, 8.938], [2.562, 8.627, 3.11], [4.751, 0.156, 6.468], [4.052, 2.433, 5.385], [9.4, 9.767, 5.066], [10.635, 5.102, 6.686], [4.421, 9.084, 5.177], [9.756, 1.547, 2.482], [1.093, 3.634, 10.013], [11.095, 1.757, 5.441], [6.178, 3.604, 9.463], [6.707, 10.753, 4.131], [2.357, 1.801, 0.213], [0.008, 1.296, 9.679], [7.462, 7.99, 3.956], [5.04, 9.243, 2.028]], "Si": [[9.654, 4.865, 7.963], [1.846, 1.08, 1.602], [6.65, 6.869, 3.099], [2.311, 3.394, 11.105], [2.419, 5.586, 4.476], [4.776, 2.796, 9.728], [4.787, 3.652, 4.611], [1.216, 7.699, 2.939], [11.203, 11.237, 10.653], [8.52, 9.864, 10.681], [9.659, 3.103, 1.715], [10.512, 9.626, 3.888], [10.915, 2.885, 9.958]]}}, "structure_relaxed_by_dft": {"cubic_cell_side_angstrom": 11.232, "positions_angstrom": {"Al": [[6.803, 5.118, 8.997], [7.985, 9.572, 3.911], [5.735, 10.272, 5.582], [4.278, 8.528, 3.45], [1.196, 3.998, 2.743], [10.14, 11.128, 1.724], [7.294, 3.634, 6.317], [7.329, 3.751, 3.368], [8.028, 5.615, 0.965], [11.13, 1.617, 3.732], [3.013, 8.287, 6.34], [5.936, 8.403, 0.709], [7.177, 9.277, 8.173], [5.026, 1.853, 6.777], [4.705, 7.687, 9.12], [8.796, 7.009, 9.665], [9.897, 8.033, 1.261]], "Ba": [[3.511, 10.833, 8.702], [9.899, 5.7, 4.366], [0.109, 8.278, 8.018], [6.307, 6.845, 6.26], [2.506, 0.152, 4.736], [5.581, 0.636, 1.729], [4.167, 5.539, 1.217], [2.499, 9.363, 0.548], [1.222, 3.348, 6.994], [7.858, 1.774, 9.899], [9.051, 0.812, 6.475]], "N": [[1.418, 2.123, 2.872], [7.941, 4.882, 7.5], [6.661, 6.832, 1.414], [1.667, 6.109, 3.01], [9.401, 9.529, 2.519], [9.327, 8.343, 10.769], [3.771, 3.876, 10.478], [0.6, 0.094, 0.977], [9.509, 11.069, 11.21], [8.07, 3.774, 1.663], [9.93, 3.278, 8.587]], "O": [[2.706, 6.691, 5.593], [4.103, 2.249, 8.223], [7.823, 5.672, 10.392], [1.832, 9.545, 6.446], [5.668, 3.09, 3.353], [10.644, 3.905, 2.656], [7.031, 9.725, 0.189], [0.756, 10.043, 9.79], [8.025, 7.764, 8.287], [5.539, 6.249, 8.663], [3.76, 4.745, 3.998], [0.459, 8.112, 1.544], [6.767, 2.053, 6.943], [1.887, 4.243, 1.122], [1.365, 4.339, 4.666], [5.54, 9.191, 8.725], [3.114, 0.172, 2.077], [4.564, 7.874, 10.883], [0.045, 10.984, 3.625], [10.17, 2.919, 0.144], [5.225, 1.382, 10.423], [0.131, 8.237, 4.105], [9.42, 6.418, 1.684], [7.051, 9.65, 6.486], [5.069, 6.989, 3.593], [8.192, 3.254, 4.83], [5.71, 4.281, 5.772], [8.181, 10.393, 9.088], [7.197, 5.472, 3.738], [3.313, 7.96, 8.053], [10.085, 6.065, 8.966], [2.547, 8.644, 3.127], [4.725, 0.153, 6.459], [4.007, 2.435, 5.401], [9.387, 9.77, 5.088], [10.636, 5.126, 6.677], [4.397, 9.051, 5.191], [9.723, 1.556, 2.46], [1.092, 3.61, 9.906], [11.123, 1.744, 5.447], [6.163, 3.563, 9.395], [6.629, 10.687, 4.086], [2.339, 1.815, 0.188], [11.214, 1.258, 9.623], [7.472, 7.931, 3.974], [5.008, 9.213, 2.012]], "Si": [[9.632, 4.837, 7.93], [1.849, 1.106, 1.595], [6.627, 6.847, 3.087], [2.294, 3.404, 11.028], [2.397, 5.59, 4.444], [4.75, 2.783, 9.693], [4.763, 3.634, 4.611], [1.216, 7.697, 2.932], [11.172, 11.182, 10.63], [8.505, 9.818, 10.644], [9.62, 3.098, 1.68], [10.474, 9.602, 3.889], [10.877, 2.855, 9.876]]}}, "run_times": ["melt and quench on the learned potential PET-MAD-S 1.6 (with VASP's single points, to correct its pressure), 6 runs (98 to 101 atoms): 6,300 to 8,444 s each on 4 vCPUs (AMD EPYC).", "r²SCAN+rVV10 relaxation in VASP, 6 runs (98 to 101 atoms): 284 to 721 s each on 16 vCPUs (AMD EPYC).", "r²SCAN response to a field in VASP, 4 runs (98 to 101 atoms): 790 to 1,845 s each on 16 vCPUs (AMD EPYC, Intel Xeon).", "r²SCAN+rVV10 force constants in VASP, 4 runs (98 to 101 atoms): 388 to 738 s each on 16 vCPUs (AMD EPYC, Intel Xeon).", "r²SCAN+rVV10 elastic constants in VASP, 6 runs (98 to 101 atoms): 591 to 1,040 s each on 16 vCPUs (AMD EPYC).", "HSE06 levels in VASP, 4 runs (98 to 101 atoms): 102 to 231 s each on 16 vCPUs (AMD EPYC, Intel Xeon).", "r²SCAN optical spectrum in VASP, 4 runs (98 to 101 atoms): 421 to 1,088 s each on 16 vCPUs (AMD EPYC, Intel Xeon)."]}